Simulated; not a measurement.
{"formula": "Ba2NpMoO6", "space_group": "I4/m", "property": "electric field gradients and quadrupole couplings", "method": {"name": "r²SCAN+U (U = 1 eV on Np and 2.7 eV on Mo)", "program": "dft", "known_error": "In our tests on 74 crystals, none a known magnet or with a U, 83 quadrupole couplings lay typically 10% from the measured ones, but small ones can be far off, and in four salts with nearly degenerate d orbitals Fe's Mössbauer splittings were mostly 1.6 to 3 times too large."}, "notes": ["The gradients are for atoms at rest. Vzz is the tensor's principal value of largest size. A coupling is the size of eQVzz/h, for the isotope's tabulated quadrupole moment Q (Stone, IAEA, INDC(NDS)-0833, 2021). A site's number counts its element's sites in the structure's order.", "Spin–orbit coupling is left out, which can move the gradients at and beside Np. In our tests it moved some heavy elements' by next to nothing, and Bi's in Bi₂Se₃ by over half.", "The remaining notes are on the crystal's structure and ground state.", "The ground state's moments on neptunium are the spins alone, without the orbital moments that spin–orbit coupling brings. The real moments on neptunium, and their order, may be quite different, or they may vanish.", "The gap in r²SCAN+U may be too narrow, but a U on Mo or W can also open a gap in a crystal that is really a metal.", "r²SCAN+U can choose the wrong magnetic order, or give one to a crystal that really has none."], "caution": "The crystal's structure or ground state is in some doubt; see the notes after the results.", "values": {"sites": {"Ba": {"Vzz_1e21_V_per_m2": -3.38, "asymmetry": 0.21, "isotope": "137Ba", "quadrupole_coupling_size_MHz": 19.3, "highest_NQR_line_MHz": 9.72}, "Np": {"Vzz_1e21_V_per_m2": null}, "Mo": {"Vzz_1e21_V_per_m2": -1.54, "asymmetry": 0.57, "isotope": "95Mo", "quadrupole_coupling_size_MHz": 0.819, "highest_NQR_line_MHz": 0.233}, "O1": {"Vzz_1e21_V_per_m2": 2.38, "asymmetry": 0.61, "Vzz_axis": "along c (along its bonds to Mo and Np)", "isotope": "17O", "quadrupole_coupling_size_MHz": 1.47, "highest_NQR_line_MHz": 0.415}, "O2": {"Vzz_1e21_V_per_m2": 2.59, "asymmetry": 0.3, "Vzz_axis": "at right angles to c", "isotope": "17O", "quadrupole_coupling_size_MHz": 1.6, "highest_NQR_line_MHz": 0.473}}}, "structure": {"cell": {"a": 5.952, "c": 8.613}, "sites": [["Ba", "4d", 0, 0.5, 0.25], ["Np", "2a", 0, 0, 0], ["Mo", "2b", 0, 0, 0.5], ["O", "4e", 0, 0, 0.2538], ["O", "8h", 0.2186, 0.2823, 0]], "relaxed_in": "r²SCAN+U (U = 1 eV on Np and 2.7 eV on Mo)", "starting_structure": "a calculated one from the Alexandria database"}, "ground_state": {"method": "r²SCAN+U", "program": "dft", "energy_above_hull_meV_per_atom": 28, "magnetic_order": "antiferromagnetic"}, "notes_on_the_results": {"notes": ["In 10²¹ V/m², Vzz comes out as +10.9 (asymmetry 0.60) at Np. That isn't given as a value, since the f shell may be partly filled, and this calculation can't be relied on for which of its orbitals are filled.", "By Löwdin's projections, O1's p orbital along the axis of Vzz holds 1.58 electrons, and the two across it 1.67 each on average; O2's p orbital along the axis of Vzz holds 1.56 electrons, and the two across it 1.66 each on average. These counts move charge from anions to cations, so they compare only between sites with like neighbours, and to about 0.03 electron. In our tests an imbalance of under 0.2 electron followed the gradient poorly.", "The gradients are those of the magnetic state, whose order, uneven filling of the orbitals or slight distortion can give a site a gradient or an asymmetry that the structure's symmetry forbids. Where it makes a site's atoms differ, the largest is given. Vzz runs from +2.39 to +2.59 at O2. An NQR line leaves out the hyperfine field of that order, which would split it.", "The remaining notes are on the crystal's structure and ground state.", "The crystal's relaxation began in space group C2/m with 10 atoms in the primitive cell, and ended within 0.03 Å of the higher symmetry of space group I4/m.", "The electrons with a U may settle in several states, and this is the lowest that a search found in this cell. An order of f orbitals can distort a crystal far more here than it really does."]}, "run_times": {"this_property": ["r²SCAN+U single point with electric field gradients (20 atoms, 126 k-points, spin-polarised): 73 s on 16 vCPUs (AMD EPYC).", "r²SCAN+U single point (20 atoms, 126 k-points, spin-polarised): 81 s on 16 vCPUs (AMD EPYC).", "Together these used 41 vCPU-minutes."]}}